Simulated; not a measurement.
{"formula": "CaGe(SO4)3", "space_group": "R3c", "property": "large polarons", "method": {"name": "r²SCAN, by Fröhlich's model and Feynman's solution of it, from the band masses, the Born charges and the vibrations at Γ", "program": "dft", "known_error": "In our tests on six simple semiconductors and halides, the electrons' coupling lay within 20% of the value that follows from measurements in five (listed by Devreese, arXiv:cond-mat/0004497) and was half of it in CuCl (whose measured phonon we took from memory), and holes, edges of d or f bands and compounds of Pb, Bi or Po weren't tested."}, "notes": ["Masses are in electron masses, at the polar phonons' energy from each band edge, and α is the Fröhlich coupling. The model leaves out short-range forces, which can trap a carrier whatever its α.", "The remaining notes are on the crystal's structure and ground state.", "The gap in r²SCAN is typically 20 to 30% too narrow, by our tests."], "caution": "The crystal's structure or ground state is in some doubt; see the notes after the results.", "structure": {"cell": {"a": 8.476, "c": 21.963}, "sites": [["Ca", "6a", 0, 0, -0.001], ["Ge", "6a", 0, 0, 0.2189], ["S", "18b", 0.0976, 0.3621, 0.2888], ["O", "18b", 0.0347, 0.2869, 0.9809], ["O", "18b", 0.1233, 0.2034, 0.2712], ["O", "18b", 0.1349, 0.482, 0.238], ["O", "18b", 0.2439, 0.4512, 0.3381]], "relaxed_in": "r²SCAN", "starting_structure": "a calculated one from the Materials Project"}, "values": {"electron_frohlich_coupling": 2.32, "electron_polaron_binding_meV": 167, "electron_polaron_mass_m_e": 0.72, "hole_frohlich_coupling": 9.7, "hole_polaron_binding_meV": null, "hole_polaron_mass_m_e": null, "mean_longitudinal_polar_phonon_meV": 70}, "ground_state": {"method": "r²SCAN", "program": "dft", "energy_above_hull_meV_per_atom": 4, "magnetic_order": "none"}, "notes_on_the_results": {"notes": ["ε∞ is 2.54 and ε₀ is 6.34, and 1/ε∞ − 1/ε₀, as a mean over directions, is 0.236. The longitudinal polar modes that screen most lie between 38 and 166 meV. One mean stands for them only roughly.", "Electrons, at Γ: the conductivity mass is 0.46, and α uses ⟨√m⟩² = 0.45. Summed over the polar modes, α is 2.32, and with a mean phonon of 70 meV the length √(ħ/2mω) is 11.0 Å. The polaron is bound by 167 meV, and its mass is 0.72.", "Holes, at Γ: the conductivity mass is 11, and α uses ⟨√m⟩² = 7.9, over 2 bands. Summed over the polar modes, α is 9.70, and with a mean phonon of 70 meV the length √(ħ/2mω) is 2.6 Å. The polaron is bound by 897 meV, and its mass is 1200. The bands' mixing, which is left out, would make the polaron heavier. By direction and band, the masses run from about 3.9 to 16 or more, so one mass stands for them only roughly. The polaron's binding and mass count as no value, since so strongly coupled a carrier may well trap itself and hop, which a large polaron's model doesn't describe. Many carriers would lie further from the edge than the band was followed, so the conductivity mass and the polaron's mass are rough.", "Each band within 0.12 eV of an edge is calculated out to 0.4 Å⁻¹ from it, and interpolated smoothly between the calculated directions. The conductivity mass is from the carriers' mean squared speed in those bands, by Boltzmann's weights. Their kT is set to two fifths of the phonons' energy, so that a parabolic band's current would be carried at that energy.", "For the coupling and the range of masses, a band is taken as a parabola in each direction, which understates α and the polaron's mass where it flattens further out. Where it doesn't reach the phonons' energy, the parabola is fitted where it comes nearest to that, and is rough. In the coupling, a split-off band counts by its Boltzmann factor at 300 K, or is left out if it's over 0.04 eV away and flat in some direction. A polaron's mass is the conductivity mass times the factor that Feynman's whole solution gives for the ellipsoid that best fits its band.", "The remaining notes are on the crystal's structure and ground state.", "The crystal's relaxation moved far from the starting structure."]}, "run_times": {"this_property": ["r²SCAN DFPT Γ-point phonons, permittivity and Born charges with their ground state (34 atoms, 3×3×3 k-mesh, further k-points of its own for the field's response): 96 s on 16 vCPUs (Intel Xeon).", "r²SCAN single point with band energies (34 atoms, 3×3×3 k-mesh, bands at 56 k-points): 37 s on 16 vCPUs (Intel Xeon).", "r²SCAN single point with band energies, 3 runs (34 atoms, 3×3×3 k-mesh): from 37 s (bands at 6 k-points) to 50 s (bands at 8 k-points) on 4 vCPUs (Intel Xeon), summing to 2.2 min.", "Together these used 44 vCPU-minutes."]}}